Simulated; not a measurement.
{"material": "amorphous HfO₂ on Si₃Ge", "family": "amorphous insulators on silicon, germanium and other cubic channels", "design": {"channel": "Si3Ge", "host": "Hf", "guest": null, "share": 0.5, "nitrogen": 0}, "what": "one periodic stack of amorphous HfO₂ and Si₃Ge(001), with two interfaces", "formula": "Hf38Ge24O92Si64", "method": "A stack is periodic, with two abrupt interfaces on Si₃Ge(001), and has no native oxide, interlayer, hydrogen or fixed charge. The insulator has just enough extra anions to take the electrons of the faces' cut bonds. The channel is an unstrained, ordered cell of eight atoms, and not a random alloy. The insulator was melted and quenched between the faces by the learned potential PET-MAD, with every mass set to 25 u, under restraints that keep the channel whole, its back bonds free of anions, the anions apart and the film unpolarised. Then r²SCAN relaxed it for up to about eight steps at one k-point, with the channel's inner planes held, and lined up the two sides by the potentials at their atoms. The insulator's edges are medians over 6 cells of the glass alone, which PET-MAD quenched and r²SCAN relaxed. They are from PBE0 with 1/ε∞ of exact exchange, in one snapshot of PET-MAD's zero-point and 300 K vibrations. The channel's edges are HSE06's at r²SCAN's lattice, with the valence edge raised as spin–orbit coupling raises r²SCAN's. The code is our DFT code, but for the channel's lattice and spin–orbit shift and the glass's ε∞, which are VASP's.", "check_against_measurements": {"summary": "This method failed its check, against internal photoemission from one group on 12 channels and photoemission from seven groups on silicon. Between channels, a change in the insulator's conduction edge over the channel's valence edge was 0.68 eV off (root mean square), where 0.5 was allowed and predicting no change gives 0.70. A change of insulator was 0.69 eV off for electrons, against 0.64, and 0.87 for holes, against 0.92. Without silica, both were about twice as far off as predicting no change. Against internal photoemission, the conduction edges of insulators other than silica lay 0.5 eV too low on silicon, on average, and 0.5 eV too high on germanium. Barriers for holes were 0.7 eV too high on average, and Al₂O₃'s and HfO₂'s on silicon 0.9 to 2.3 eV too high. Nine of the alloy channels weren't compared, SiGe among them. The channel's gap, which the barrier for electrons subtracts, is unchecked, as are the density, the permittivity and the bonds.", "properties": {}}, "caveats": ["The potential feels no long-range field, and it sets where the ions near the interface end up, and so the interface's dipole. Melting eight pairs again in r²SCAN moved their mean barriers by up to 0.7 eV, and the standard errors leave that out.", "A stack has a gap if r²SCAN gives it over 0.3 eV at its one k-point. The others are averaged in, and the mean is unsound if they are the majority.", "By our own rule, a cell is partly crystallised if its cations' strongest Bragg peak is over half a perfect crystal's. Glassy ones have 0.15 to 0.4 of it, and some lie between.", "The hybrid's gaps of these glasses can miss those of real films by about 2 eV either way. Silica's is 9.9 eV against a measured 8.9 (Afanas'ev and Stesmans, 2000)."], "against_photoemission": "This very pair wasn't compared. In the check's HfO₂ on Si, the insulator's conduction edge over the channel's valence edge is 0.65 eV below the median of 3 series of measurements (whose values span 0.1 eV), and the barrier for holes is 1.12 eV above the median of 6 series of measurements (whose values span 0.6 eV). This design may miss by another amount.", "this_stack": {"electron_barrier_ev": 2.06, "hole_barrier_ev": 3.258, "r2scan_gap_at_one_k_point_ev": 1.114}, "mean_of_all_stacks": {"electron_barrier_ev": 1.704, "hole_barrier_ev": 3.613, "percent_with_a_gap": 100.0}, "partly_crystallised": false, "strongest_bragg_peak_of_the_cations": 0.431, "mean_atom_of_the_channel_faces": {"bonds_to_insulator_anions": 2.0, "bonds_to_insulator_cations": 0.0, "bonds_along_the_face": 0.0, "share_with_under_four_bonds": 0.0}, "largest_force_left_ev_angstrom": 0.042, "quench_ps": 13.8, "structure_from_learned_potential": {"lattice_angstrom": [[10.99, 0.0, 0.0], [0.0, 10.99, 0.0], [0.0, 0.0, 30.199]], "sites_fractional": [["Si", 0.9721, 0.9829, 0.4581], ["Si", 0.2792, 0.2668, 0.4566], ["Si", 0.9727, 0.4792, 0.4571], ["Si", 0.2572, 0.7796, 0.464], ["Si", 0.4715, 0.9792, 0.4678], ["Si", 0.7624, 0.2744, 0.4539], ["Si", 0.4762, 0.4831, 0.4525], ["Si", 0.7632, 0.7747, 0.4607], ["Ge", 0.1211, 0.3681, 0.4141], ["Si", 0.3816, 0.1209, 0.4138], ["Ge", 0.122, 0.8795, 0.4136], ["Si", 0.3672, 0.6361, 0.4149], ["Ge", 0.6216, 0.3785, 0.4081], ["Si", 0.8736, 0.1287, 0.4118], ["Ge", 0.6134, 0.8754, 0.4166], ["Si", 0.8708, 0.629, 0.4139], ["Si", 0.999, 0.2474, 0.365], ["Ge", 0.2508, 0.0025, 0.3659], ["Si", 0.0, 0.7493, 0.3665], ["Ge", 0.247, 0.5033, 0.3669], ["Si", 0.4996, 0.245, 0.3647], ["Ge", 0.7446, 0.0001, 0.3667], ["Si", 0.4972, 0.7491, 0.3666], ["Ge", 0.7521, 0.5053, 0.3641], ["Si", 0.1236, 0.1264, 0.3184], ["Si", 0.3764, 0.3736, 0.3184], ["Si", 0.1236, 0.6264, 0.3184], ["Si", 0.3764, 0.8736, 0.3184], ["Si", 0.6236, 0.1264, 0.3184], ["Si", 0.8764, 0.3736, 0.3184], ["Si", 0.6236, 0.6264, 0.3184], ["Si", 0.8764, 0.8736, 0.3184], ["Si", 0.9986, 0.0014, 0.2739], ["Si", 0.2514, 0.2486, 0.2739], ["Si", 0.9986, 0.5014, 0.2739], ["Si", 0.2514, 0.7486, 0.2739], ["Si", 0.4986, 0.0014, 0.2739], ["Si", 0.7514, 0.2486, 0.2739], ["Si", 0.4986, 0.5014, 0.2739], ["Si", 0.7514, 0.7486, 0.2739], ["Ge", 0.1236, 0.3736, 0.2285], ["Si", 0.3764, 0.1264, 0.2285], ["Ge", 0.1236, 0.8736, 0.2285], ["Si", 0.3764, 0.6264, 0.2285], ["Ge", 0.6236, 0.3736, 0.2285], ["Si", 0.8764, 0.1264, 0.2285], ["Ge", 0.6236, 0.8736, 0.2285], ["Si", 0.8764, 0.6264, 0.2285], ["Si", 0.9986, 0.2486, 0.182], ["Ge", 0.2514, 0.0014, 0.182], ["Si", 0.9986, 0.7486, 0.182], ["Ge", 0.2514, 0.5014, 0.182], ["Si", 0.4986, 0.2486, 0.182], ["Ge", 0.7514, 0.0014, 0.182], ["Si", 0.4986, 0.7486, 0.182], ["Ge", 0.7514, 0.5014, 0.182], ["Si", 0.1236, 0.1264, 0.1365], ["Si", 0.3764, 0.3736, 0.1365], ["Si", 0.1236, 0.6264, 0.1365], ["Si", 0.3764, 0.8736, 0.1365], ["Si", 0.6236, 0.1264, 0.1365], ["Si", 0.8764, 0.3736, 0.1365], ["Si", 0.6236, 0.6264, 0.1365], ["Si", 0.8764, 0.8736, 0.1365], ["Si", 0.9999, 0.9993, 0.0896], ["Si", 0.2534, 0.247, 0.0929], ["Si", 0.003, 0.4992, 0.0925], ["Si", 0.2497, 0.755, 0.0914], ["Si", 0.5069, 0.9957, 0.0924], ["Si", 0.7501, 0.2482, 0.0929], ["Si", 0.5018, 0.5006, 0.0906], ["Si", 0.7547, 0.7466, 0.0903], ["Ge", 0.1289, 0.37, 0.0479], ["Si", 0.3852, 0.1265, 0.0506], ["Ge", 0.1266, 0.8772, 0.0408], ["Si", 0.3854, 0.6391, 0.0484], ["Ge", 0.6306, 0.3718, 0.045], ["Si", 0.8728, 0.128, 0.0469], ["Ge", 0.6308, 0.8713, 0.0436], ["Si", 0.8872, 0.6265, 0.046], ["Si", 0.993, 0.255, 0.0039], ["Ge", 0.291, 0.9916, 0.998], ["Si", 0.0234, 0.7269, 0.9968], ["Ge", 0.2418, 0.5254, 0.007], ["Si", 0.5132, 0.2328, 0.0025], ["Ge", 0.7323, 0.0238, 0.9946], ["Si", 0.4915, 0.7667, 0.9975], ["Ge", 0.792, 0.4698, 0.0015], ["O", 0.3627, 0.0038, 0.7819], ["Hf", 0.4393, 0.8493, 0.7528], ["Hf", 0.6476, 0.1321, 0.5512], ["O", 0.0122, 0.5218, 0.5075], ["Hf", 0.8983, 0.3951, 0.5503], ["Hf", 0.7959, 0.0675, 0.877], ["O", 0.5291, 0.0329, 0.5136], ["O", 0.574, 0.9991, 0.7434], ["O", 0.7689, 0.8555, 0.6949], ["Hf", 0.1409, 0.1248, 0.911], ["Hf", 0.3656, 0.3994, 0.9074], ["O", 0.6434, 0.129, 0.6265], ["O", 0.7783, 0.0032, 0.9395], ["O", 0.7187, 0.7457, 0.5113], ["O", 0.5537, 0.4607, 0.7904], ["O", 0.835, 0.1723, 0.8199], ["O", 0.0647, 0.2077, 0.7865], ["O", 0.9024, 0.06, 0.632], ["O", 0.6494, 0.1801, 0.8874], ["Hf", 0.0003, 0.7987, 0.8851], ["Hf", 0.7257, 0.1061, 0.7691], ["O", 0.1271, 0.8987, 0.8013], ["Hf", 0.6221, 0.9731, 0.6727], ["Hf", 0.7577, 0.819, 0.5697], ["O", 0.5916, 0.1168, 0.9794], ["O", 0.2676, 0.7932, 0.7318], ["O", 0.3205, 0.2969, 0.7744], ["O", 0.7865, 0.7201, 0.8799], ["O", 0.9398, 0.8074, 0.5699], ["O", 0.0086, 0.033, 0.5065], ["Hf", 0.8089, 0.2203, 0.6459], ["O", 0.1642, 0.3767, 0.7147], ["O", 0.503, 0.822, 0.6901], ["O", 0.9134, 0.0236, 0.758], ["Hf", 0.3493, 0.444, 0.7203], ["O", 0.6223, 0.8677, 0.6176], ["Hf", 0.5973, 0.3251, 0.841], ["O", 0.3773, 0.392, 0.6528], ["O", 0.8634, 0.3771, 0.477], ["O", 0.4317, 0.9827, 0.8782], ["Hf", 0.2453, 0.0479, 0.6487], ["O", 0.1304, 0.1, 0.5965], ["O", 0.7133, 0.6682, 0.6086], ["O", 0.4784, 0.5881, 0.6065], ["Hf", 0.1729, 0.7086, 0.7889], ["O", 0.5361, 0.4708, 0.8848], ["O", 0.9943, 0.8084, 0.6841], ["Hf", 0.287, 0.9439, 0.8415], ["O", 0.205, 0.298, 0.8959], ["O", 0.5382, 0.5188, 0.4996], ["O", 0.5019, 0.5516, 0.7028], ["O", 0.9321, 0.5576, 0.5813], ["O", 0.2997, 0.0774, 0.9468], ["O", 0.0903, 0.6877, 0.8479], ["O", 0.9457, 0.5654, 0.6719], ["Hf", 0.4479, 0.5936, 0.8186], ["Hf", 0.8004, 0.5226, 0.6311], ["O", 0.5614, 0.7003, 0.9573], ["Hf", 0.0533, 0.6765, 0.5525], ["O", 0.2794, 0.1627, 0.7036], ["O", 0.5447, 0.2813, 0.5776], ["O", 0.3119, 0.4983, 0.9563], ["O", 0.3123, 0.5723, 0.7697], ["Hf", 0.4323, 0.1531, 0.7476], ["Hf", 0.8747, 0.6857, 0.7243], ["O", 0.0561, 0.6632, 0.7428], ["O", 0.3162, 0.4734, 0.8484], ["O", 0.0478, 0.4147, 0.8191], ["Hf", 0.018, 0.0418, 0.8156], ["O", 0.1771, 0.7301, 0.5056], ["O", 0.198, 0.1152, 0.8428], ["O", 0.9735, 0.7757, 0.9503], ["O", 0.3749, 0.3789, 0.4635], ["Hf", 0.9152, 0.9723, 0.6924], ["O", 0.6927, 0.977, 0.8273], ["Hf", 0.4856, 0.1219, 0.9121], ["O", 0.8233, 0.7539, 0.7809], ["Hf", 0.0537, 0.4241, 0.6647], ["Hf", 0.1659, 0.7435, 0.6796], ["O", 0.8737, 0.8734, 0.4668], ["Hf", 0.2979, 0.5229, 0.6133], ["Hf", 0.5388, 0.4579, 0.5598], ["O", 0.0309, 0.265, 0.5488], ["O", 0.7765, 0.9981, 0.5545], ["O", 0.6952, 0.2225, 0.4973], ["O", 0.7465, 0.5148, 0.9495], ["O", 0.4336, 0.251, 0.8708], ["O", 0.7614, 0.402, 0.8452], ["O", 0.905, 0.9215, 0.8513], ["O", 0.1239, 0.6234, 0.9877], ["O", 0.3633, 0.8788, 0.4796], ["O", 0.9768, 0.1225, 0.8817], ["Hf", 0.6557, 0.4445, 0.7273], ["O", 0.9116, 0.3673, 0.6215], ["O", 0.0644, 0.1718, 0.969], ["Hf", 0.216, 0.259, 0.5672], ["O", 0.3456, 0.4171, 0.5614], ["O", 0.1693, 0.6586, 0.6022], ["O", 0.7495, 0.2912, 0.7538], ["O", 0.9671, 0.2672, 0.6901], ["O", 0.5052, 0.3042, 0.7134], ["O", 0.4597, 0.0757, 0.676], ["Hf", 0.7005, 0.7938, 0.8244], ["Hf", 0.6533, 0.6167, 0.909], ["O", 0.5575, 0.7365, 0.7796], ["O", 0.3405, 0.1739, 0.6089], ["O", 0.7185, 0.6046, 0.6894], ["O", 0.0932, 0.0422, 0.6895], ["O", 0.8162, 0.2187, 0.5738], ["O", 0.2513, 0.8724, 0.6459], ["O", 0.1566, 0.3946, 0.6115], ["O", 0.5667, 0.1932, 0.7945], ["O", 0.3978, 0.8733, 0.982], ["O", 0.899, 0.3553, 0.9843], ["O", 0.7005, 0.3753, 0.663], ["Hf", 0.5739, 0.6849, 0.6556], ["O", 0.8236, 0.5078, 0.7562], ["Hf", 0.1979, 0.3208, 0.8265], ["Hf", 0.4842, 0.2407, 0.6432], ["Hf", 0.1109, 0.2013, 0.7243], ["O", 0.7573, 0.0979, 0.699], ["O", 0.2498, 0.2154, 0.5055], ["O", 0.7233, 0.4503, 0.5696], ["O", 0.2345, 0.5676, 0.6774], ["Hf", 0.9592, 0.0919, 0.5657], ["O", 0.1417, 0.9274, 0.8918], ["Hf", 0.8781, 0.37, 0.7986], ["O", 0.4503, 0.2812, 0.9569], ["O", 0.5588, 0.6964, 0.8586], ["O", 0.3414, 0.7738, 0.8173]]}, "structure_after_r2scan": {"lattice_angstrom": [[10.99, 0.0, 0.0], [0.0, 10.99, 0.0], [0.0, 0.0, 30.199]], "sites_fractional": [["Si", 0.9707, 0.9824, 0.4552], ["Si", 0.2783, 0.2658, 0.4545], ["Si", 0.9723, 0.4758, 0.4547], ["Si", 0.2565, 0.777, 0.4608], ["Si", 0.4697, 0.977, 0.4643], ["Si", 0.7606, 0.2722, 0.4518], ["Si", 0.475, 0.482, 0.4507], ["Si", 0.7649, 0.7716, 0.4574], ["Ge", 0.1204, 0.3662, 0.4128], ["Si", 0.3808, 0.1204, 0.4126], ["Ge", 0.1215, 0.8795, 0.412], ["Si", 0.3673, 0.6352, 0.4138], ["Ge", 0.6204, 0.378, 0.4071], ["Si", 0.8725, 0.1285, 0.4104], ["Ge", 0.6127, 0.8726, 0.4153], ["Si", 0.8722, 0.6267, 0.4125], ["Si", 0.9982, 0.2466, 0.3638], ["Ge", 0.2511, 0.0025, 0.3645], ["Si", 0.0, 0.7486, 0.3653], ["Ge", 0.2474, 0.5023, 0.366], ["Si", 0.4987, 0.2441, 0.3637], ["Ge", 0.7439, 0.999, 0.3657], ["Si", 0.4963, 0.7479, 0.3654], ["Ge", 0.7522, 0.5041, 0.3631], ["Si", 0.1236, 0.1264, 0.3184], ["Si", 0.3764, 0.3736, 0.3184], ["Si", 0.1236, 0.6264, 0.3184], ["Si", 0.3764, 0.8736, 0.3184], ["Si", 0.6236, 0.1264, 0.3184], ["Si", 0.8764, 0.3736, 0.3184], ["Si", 0.6236, 0.6264, 0.3184], ["Si", 0.8764, 0.8736, 0.3184], ["Si", 0.9986, 0.0014, 0.2739], ["Si", 0.2514, 0.2486, 0.2739], ["Si", 0.9986, 0.5014, 0.2739], ["Si", 0.2514, 0.7486, 0.2739], ["Si", 0.4986, 0.0014, 0.2739], ["Si", 0.7514, 0.2486, 0.2739], ["Si", 0.4986, 0.5014, 0.2739], ["Si", 0.7514, 0.7486, 0.2739], ["Ge", 0.1236, 0.3736, 0.2285], ["Si", 0.3764, 0.1264, 0.2285], ["Ge", 0.1236, 0.8736, 0.2285], ["Si", 0.3764, 0.6264, 0.2285], ["Ge", 0.6236, 0.3736, 0.2285], ["Si", 0.8764, 0.1264, 0.2285], ["Ge", 0.6236, 0.8736, 0.2285], ["Si", 0.8764, 0.6264, 0.2285], ["Si", 0.9986, 0.2486, 0.182], ["Ge", 0.2514, 0.0014, 0.182], ["Si", 0.9986, 0.7486, 0.182], ["Ge", 0.2514, 0.5014, 0.182], ["Si", 0.4986, 0.2486, 0.182], ["Ge", 0.7514, 0.0014, 0.182], ["Si", 0.4986, 0.7486, 0.182], ["Ge", 0.7514, 0.5014, 0.182], ["Si", 0.1236, 0.1264, 0.1365], ["Si", 0.3764, 0.3736, 0.1365], ["Si", 0.1236, 0.6264, 0.1365], ["Si", 0.3764, 0.8736, 0.1365], ["Si", 0.6236, 0.1264, 0.1365], ["Si", 0.8764, 0.3736, 0.1365], ["Si", 0.6236, 0.6264, 0.1365], ["Si", 0.8764, 0.8736, 0.1365], ["Si", 0.9985, 0.9995, 0.0892], ["Si", 0.2517, 0.2481, 0.0923], ["Si", 0.0029, 0.4985, 0.0919], ["Si", 0.2491, 0.7552, 0.0909], ["Si", 0.5065, 0.9961, 0.0918], ["Si", 0.7479, 0.2487, 0.092], ["Si", 0.501, 0.5004, 0.0903], ["Si", 0.7541, 0.7467, 0.0898], ["Ge", 0.1267, 0.3691, 0.0457], ["Si", 0.3822, 0.1256, 0.0497], ["Ge", 0.1239, 0.8768, 0.0396], ["Si", 0.3824, 0.6364, 0.0476], ["Ge", 0.6262, 0.3715, 0.0431], ["Si", 0.8698, 0.1271, 0.0458], ["Ge", 0.6284, 0.8697, 0.042], ["Si", 0.8844, 0.6243, 0.045], ["Si", 0.9866, 0.2558, 0.0024], ["Ge", 0.29, 0.9879, 0.9979], ["Si", 0.0211, 0.7246, 0.9965], ["Ge", 0.2381, 0.5265, 0.0056], ["Si", 0.5088, 0.2301, 0.0011], ["Ge", 0.7283, 0.023, 0.9933], ["Si", 0.4866, 0.7645, 0.9968], ["Ge", 0.7879, 0.4691, 0.0001], ["O", 0.36, 0.9948, 0.7808], ["Hf", 0.4365, 0.8419, 0.7507], ["Hf", 0.6458, 0.1267, 0.5489], ["O", 0.0136, 0.5153, 0.5051], ["Hf", 0.8975, 0.3877, 0.548], ["Hf", 0.7907, 0.0634, 0.8747], ["O", 0.5285, 0.03, 0.5101], ["O", 0.5701, 0.9927, 0.7407], ["O", 0.7643, 0.8459, 0.6912], ["Hf", 0.134, 0.1186, 0.9104], ["Hf", 0.3556, 0.3939, 0.9064], ["O", 0.6404, 0.1198, 0.6238], ["O", 0.7693, 0.9999, 0.937], ["O", 0.7213, 0.7413, 0.5082], ["O", 0.5444, 0.4537, 0.7872], ["O", 0.8307, 0.1678, 0.8173], ["O", 0.0657, 0.1932, 0.7841], ["O", 0.8979, 0.0515, 0.6297], ["O", 0.643, 0.1759, 0.8841], ["Hf", 0.9867, 0.7899, 0.8846], ["Hf", 0.7217, 0.0991, 0.767], ["O", 0.1252, 0.8919, 0.7981], ["Hf", 0.6176, 0.9655, 0.67], ["Hf", 0.7579, 0.8125, 0.5668], ["O", 0.5876, 0.1153, 0.9771], ["O", 0.2645, 0.7852, 0.7309], ["O", 0.317, 0.2878, 0.7728], ["O", 0.7833, 0.7147, 0.8785], ["O", 0.9391, 0.8002, 0.5663], ["O", 0.0072, 0.0284, 0.5042], ["Hf", 0.8054, 0.2128, 0.6437], ["O", 0.1638, 0.3652, 0.7115], ["O", 0.499, 0.8151, 0.6877], ["O", 0.9087, 0.0155, 0.7561], ["Hf", 0.3468, 0.4372, 0.719], ["O", 0.6184, 0.8586, 0.6151], ["Hf", 0.5871, 0.319, 0.8392], ["O", 0.3736, 0.3838, 0.651], ["O", 0.8626, 0.3749, 0.4739], ["O", 0.4278, 0.9792, 0.8765], ["Hf", 0.2417, 0.0387, 0.6465], ["O", 0.1284, 0.0912, 0.5939], ["O", 0.7149, 0.6619, 0.6056], ["O", 0.4782, 0.5809, 0.6046], ["Hf", 0.1669, 0.702, 0.7885], ["O", 0.5242, 0.4704, 0.881], ["O", 0.9894, 0.8011, 0.6822], ["Hf", 0.2833, 0.9368, 0.8406], ["O", 0.198, 0.2916, 0.8942], ["O", 0.5369, 0.5156, 0.4982], ["O", 0.4986, 0.5443, 0.6999], ["O", 0.9327, 0.5491, 0.5789], ["O", 0.2919, 0.0704, 0.9453], ["O", 0.0763, 0.6825, 0.8457], ["O", 0.9435, 0.5569, 0.6698], ["Hf", 0.4414, 0.585, 0.8183], ["Hf", 0.7988, 0.5146, 0.6284], ["O", 0.5538, 0.6999, 0.9551], ["Hf", 0.0533, 0.6689, 0.5492], ["O", 0.2748, 0.1498, 0.7023], ["O", 0.5428, 0.275, 0.5756], ["O", 0.3077, 0.4964, 0.9545], ["O", 0.3085, 0.5651, 0.7678], ["Hf", 0.4276, 0.1452, 0.7461], ["Hf", 0.8698, 0.6782, 0.7215], ["O", 0.0537, 0.6576, 0.7406], ["O", 0.3066, 0.4652, 0.8462], ["O", 0.0415, 0.4013, 0.8155], ["Hf", 0.0155, 0.0313, 0.8145], ["O", 0.1754, 0.726, 0.502], ["O", 0.196, 0.108, 0.842], ["O", 0.967, 0.7736, 0.9501], ["O", 0.3734, 0.3782, 0.4617], ["Hf", 0.911, 0.9648, 0.6904], ["O", 0.6876, 0.9719, 0.8244], ["Hf", 0.4813, 0.1178, 0.911], ["O", 0.8163, 0.7453, 0.7778], ["Hf", 0.0519, 0.4162, 0.6623], ["Hf", 0.1618, 0.7347, 0.6801], ["O", 0.8721, 0.8732, 0.4628], ["Hf", 0.2968, 0.5153, 0.6112], ["Hf", 0.5371, 0.4515, 0.5579], ["O", 0.0293, 0.2574, 0.5464], ["O", 0.7736, 0.9913, 0.5519], ["O", 0.6951, 0.2206, 0.4957], ["O", 0.7373, 0.5111, 0.9477], ["O", 0.4269, 0.2458, 0.8692], ["O", 0.7509, 0.3971, 0.8422], ["O", 0.8964, 0.9138, 0.8489], ["O", 0.123, 0.6244, 0.984], ["O", 0.3615, 0.8771, 0.4764], ["O", 0.9714, 0.1149, 0.8789], ["Hf", 0.6503, 0.4378, 0.7249], ["O", 0.91, 0.3593, 0.6191], ["O", 0.0544, 0.1723, 0.9661], ["Hf", 0.2143, 0.2516, 0.5654], ["O", 0.3448, 0.41, 0.5595], ["O", 0.1707, 0.6483, 0.5974], ["O", 0.7451, 0.2836, 0.7508], ["O", 0.9631, 0.2602, 0.6877], ["O", 0.5008, 0.2956, 0.7113], ["O", 0.4565, 0.0685, 0.6734], ["Hf", 0.6978, 0.7885, 0.8225], ["Hf", 0.645, 0.6141, 0.9079], ["O", 0.5537, 0.7318, 0.7776], ["O", 0.3378, 0.1663, 0.6071], ["O", 0.7157, 0.5962, 0.6862], ["O", 0.0873, 0.0356, 0.686], ["O", 0.8141, 0.2118, 0.5716], ["O", 0.2459, 0.8631, 0.6449], ["O", 0.1548, 0.3865, 0.6093], ["O", 0.5625, 0.1876, 0.7921], ["O", 0.3939, 0.8704, 0.9796], ["O", 0.8946, 0.3559, 0.9815], ["O", 0.6965, 0.3668, 0.6603], ["Hf", 0.5739, 0.6804, 0.6526], ["O", 0.8175, 0.5, 0.7532], ["Hf", 0.1931, 0.3101, 0.8248], ["Hf", 0.4812, 0.2336, 0.6412], ["Hf", 0.1063, 0.1925, 0.7219], ["O", 0.7536, 0.0897, 0.6966], ["O", 0.249, 0.2128, 0.5033], ["O", 0.7221, 0.4431, 0.5672], ["O", 0.2299, 0.5601, 0.6749], ["Hf", 0.9573, 0.0843, 0.5637], ["O", 0.1307, 0.9213, 0.888], ["Hf", 0.869, 0.3622, 0.7967], ["O", 0.4438, 0.2766, 0.955], ["O", 0.5571, 0.6918, 0.8557], ["O", 0.3347, 0.7638, 0.8174]]}, "definitions": "The barrier for holes is the channel's valence edge less the insulator's, and that for electrons is the insulator's conduction edge less the channel's. By our own rule, the glass's valence edge passes over one filled level for every 20 anions, which in oxides usually puts it 0.2 to 0.7 eV under the highest, and with nitrogen can put it further. Its conduction edge passes over up to as many empty levels that are spread over fewer than ten atoms.", "run_times": ["r²SCAN and HSE06 on the channel's crystal in our DFT code (8 atoms): 120 s on 16 vCPUs (Intel Xeon).", "melt, quench and vibrations of the glass with PET-MAD, 6 runs (99 atoms): 858 to 1,550 s each on 4 vCPUs (AMD EPYC, Intel Xeon).", "r²SCAN relaxation of the glass in our DFT code, 6 runs (99 atoms): 121 to 575 s each on 16 vCPUs (AMD EPYC, Intel Xeon).", "levels of the glass in our DFT code, once with HSE06 and twice with dielectric-dependent PBE0, 6 runs (99 atoms): 457 to 883 s each on 16 vCPUs (AMD EPYC, Intel Xeon).", "melt and quench of the insulator on the channel with PET-MAD, 10 runs (218 atoms): 655 to 1,223 s each on 16 vCPUs (AMD EPYC, Intel Xeon).", "r²SCAN relaxation of the stack in our DFT code, 10 runs (218 atoms): 172 to 884 s each on 16 vCPUs (AMD EPYC, Intel Xeon)."]}